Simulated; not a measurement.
{"formula": "Ga2GeTe", "space_group": "I-42d", "property": "second-order optical susceptibility", "method": {"name": "r²SCAN perturbation theory to third order, for the electrons at low frequency with the ions held, on the structure from r²SCAN+rVV10", "program": "The DFT code, with our own scripts for the figures over directions", "known_error": "The error of these figures isn't known, since our tests against measurement counted no such run."}, "notes": ["The response has local fields but no excitons, and keeps r²SCAN's own gap, which is about 0.8 eV on its k-mesh, though a mesh can miss the band edges.", "A direction in square brackets is a lattice vector's.", "The values leave out spin–orbit coupling.", "The remaining notes are on the crystal's structure and ground state.", "Without spin–orbit coupling, a narrow gap in r²SCAN+rVV10 of a compound of Sb, Te, Hg or Tl can be too wide as well as too narrow.", "With spin–orbit coupling a gap in r²SCAN+rVV10 is usually too narrow, so it needn't be nearer the real one than the gap without."], "caution": "Some of these results are doubtful; see the notes after them.", "values": {"powder_d_pm_per_V": null, "largest_d_with_pump_and_harmonic_polarised_alike_pm_per_V": null}, "structure": {"cell": {"a": 5.934, "c": 11.883}, "sites": [["Ga", "8d", 0.2056, 0.25, 0.125], ["Ge", "4a", 0, 0, 0], ["Te", "4b", 0, 0, 0.5]], "relaxed_in": "r²SCAN+rVV10", "starting_structure": "a calculated one from the Alexandria database"}, "ground_state": {"method": "r²SCAN+rVV10", "program": "dft", "energy_above_hull_meV_per_atom": 0, "magnetic_order": "none"}, "notes_on_the_results": {"notes": ["This run failed a check, so its figures are only in these notes, as calculated, and aren't given as values. The program's own bound on the numerical error of its third-order response, in r²SCAN, stayed over a quarter of the largest entry on the meshes that were tried.", "d = χ⁽²⁾/2 in pm/V, with x, y and z along a, b and c: d₁₄ = −249, and symmetry gives the rest.", "Kurtz and Perry's root mean square over orientations, as for a powder, is 210 pm/V. With the pump and its harmonic polarised alike, d reaches 287 pm/V, along [221].", "The electrons' refractive index at low frequency is 3.707 for light polarised across c and 3.670 along it. Miller's ratio, the powder's d over the cube of the mean susceptibility of 12.7, is 0.104 pm/V.", "The k-points, the basis and the real-space grids leave an error of up to about 51% of the largest entry of χ⁽²⁾. That is the program's own bound, whose part from the k-points was 2 to 25 times the true error in our tests."]}, "run_times": {"this_property": ["r²SCAN DFPT Raman tensors and χ⁽²⁾ with their ground state, 2 runs (8 atoms, 1,200-point k-mesh for the field's response in a reduced basis): 74 min (6×6×6 k-mesh) and 1.8 h (4×4×4 k-mesh) on 16 vCPUs."]}}